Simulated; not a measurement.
{"formula": "RbTlFe2I8", "space_group": "C2/m", "property": "refractive index and optical absorption", "method": {"name": "r²SCAN+U+rVV10 by independent particles, moved to HSE06's gap, without excitons, local fields, phonons or spin–orbit coupling", "program": "dft", "known_error": "We have no test on magnets, and in our tests on 54 other crystals with direct gaps over 1.2 eV, it missed the refractive index measured below the gap by 3% on average."}, "notes": ["In a magnet one shift for all transitions is crude, and those within an ion's own shell, which colour many such crystals, are missing. If p, d or f levels of Tl and I form a band edge, spin–orbit coupling mixes them, which can brighten a weak or forbidden transition, though not one that parity forbids.", "The onsets share the error of HSE06's gap. In our tests on 44 magnetic insulators of 3d metals, HSE06 missed the measured gap, mostly an edge of absorption, by 0.7 eV on average, and was usually too wide.", "The remaining notes are on the crystal's structure and ground state.", "In our tests on five chlorides and bromides, the gap in r²SCAN with a U was up to 1.5 eV too narrow.", "With spin–orbit coupling a gap in r²SCAN+U+rVV10 is usually too narrow, so it needn't be nearer the real one than the gap without.", "r²SCAN+U+rVV10 can choose the wrong magnetic order, or give one to a crystal that really has none."], "caution": "Some of these results are doubtful; see the notes after them.", "values": {"refractive_index_at_long_wavelengths": 2.15, "electronic_permittivity": 4.64, "refractive_index_at_589_nm": 2.55, "refractive_index_at_589_nm_by_polarisation": {"at 4° from c": 2.49, "nearly perpendicular to the bc plane": 2.55, "along b": 2.6}, "birefringence_at_long_wavelengths": 0.044, "birefringence_at_589_nm": 0.11, "abbe_number": null, "onset_of_direct_absorption_at_1_per_μm_eV": 2.25, "onset_above_band_gap_eV": 0.07, "onset_of_direct_absorption_at_10_per_μm_eV": 2.37, "direct_absorption_at_589_nm_per_μm": 0, "efficiency_of_an_ideal_solar_cell_0.5_μm_thick_by_direct_absorption_percent": 17.1}, "structure": {"cell": {"a": 12.76, "b": 9.552, "c": 8.932, "beta": 108.16}, "sites": [["Rb", "2a", 0, 0, 0], ["Tl", "2c", 0, 0, 0.5], ["Fe", "4i", 0.3697, 0, 0.1968], ["I", "4i", 0.2457, 0, 0.3741], ["I", "4i", 0.2628, 0, 0.9044], ["I", "8j", 0.003, 0.2908, 0.2637]], "relaxed_in": "r²SCAN+U+rVV10 (U = 2.5 eV on Fe)", "starting_structure": "a calculated one from the Alexandria database"}, "ground_state": {"method": "r²SCAN+U+rVV10", "program": "dft", "energy_above_hull_meV_per_atom": 101, "magnetic_order": "antiferromagnetic"}, "notes_on_the_results": {"notes": ["Every transition is moved up by 0.72 eV, which makes the least direct gap 2.19 eV, as in HSE06. That is also its band gap, to within 0.02 eV.", "The transition across r²SCAN+U+rVV10's least direct gap is forbidden or nearly so: its Kane energy 2|p|²/m is under 0.01 eV. The first transition at that point whose mean Kane energy is 1 eV or more lies 2.28 eV higher.", "The polarisations' onsets lie close together: their spread, from where one reaches 1 per μm to where all do, is 0.05 eV.", "Up to 9 eV, the mean ε₂, smoothed by 0.1 eV, has peaks of 5.2 at 2.8 eV, 2.3 at 4.6 eV and 4.3 at 5.6 eV.", "The mean index rises by 0.1970 from 656 to 486 nm, for an Abbe number of 7.9, which doesn't count, since the crystal absorbs at or near those wavelengths.", "Sunlight (AM1.5G) offers 10.9 mA/cm² above the band gap of 2.18 eV, of which a film 500 nm thick on a mirror, with no reflection at its front, absorbs 9.9. With only the radiative loss of a perfect absorber with that gap, a film's efficiency would be 17.1%.", "Spin–orbit coupling, which is left out, narrows the band gap by an estimated 0.19 eV, and may move the onsets by as much. The absorption at 589 nm could then be much stronger.", "The remaining notes are on the crystal's structure and ground state.", "The crystal's relaxation began in space group P-3m1 with 12 atoms in the primitive cell, and didn't keep that symmetry.", "The ground state's band edges weren't searched for again with spin–orbit coupling, so its gap with that may be too wide."]}, "run_times": {"this_property": ["HSE06 single point with band energies (24 atoms, 6 k-points, bands at 8 k-points, spin-polarised): 2.3 min on 32 vCPUs (Intel Xeon).", "r²SCAN+U+rVV10 single point with independent-particle optics (24 atoms, 72 k-points, 380 bands, k·p interpolation between the k-points, spin-polarised): 8.9 min on 16 vCPUs (Intel Xeon).", "r²SCAN+U+rVV10 single point with independent-particle optics (24 atoms, 72 k-points, 1 k-point for the optics, 64 empty bands, spin-polarised): 5.6 min on 16 vCPUs (Intel Xeon).", "Together these used 5.1 vCPU-hours."]}}